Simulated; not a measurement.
{"formula": "AgScTe2", "space_group": "R-3m", "property": "refractive index and optical absorption", "method": {"name": "r²SCAN with spin–orbit coupling, by independent particles, with the shift that would give HSE06's gap without the coupling, and without excitons, local fields or phonons", "program": "dft", "known_error": "In our tests it missed 15 measured gaps of compounds of Tl, Pb or Bi by 0.4 eV on average, mostly too low, and eight refractive indices were 4% too high."}, "notes": ["Each transition is smeared by 0.1 eV, which limits how well an onset is placed.", "The onsets share the error of HSE06's gap. In our tests on 80 compounds of Cu or Ag, HSE06 missed the measured gap by 0.35 eV on average, and was usually too narrow.", "The remaining notes are on the crystal's structure and ground state.", "r²SCAN+rVV10 puts Cu's and Ag's filled d levels too high, so such a compound's gap is typically 0.6 to 1.1 eV too narrow, and can close.", "With spin–orbit coupling a gap in r²SCAN+rVV10 is usually too narrow, so it needn't be nearer the real one than the gap without."], "caution": "The crystal's structure or ground state is in some doubt; see the notes after the results.", "structure": {"cell": {"a": 4.188, "c": 20.862}, "sites": [["Ag", "3a", 0, 0, 0], ["Sc", "3b", 0, 0, 0.5], ["Te", "6c", 0, 0, 0.2471]], "relaxed_in": "r²SCAN+rVV10", "starting_structure": "a calculated one from the Alexandria database"}, "values": {"refractive_index_at_long_wavelengths": 3.31, "electronic_permittivity": 11.0, "refractive_index_at_589_nm": 4.2, "refractive_index_at_589_nm_by_polarisation": {"across c": 4.3, "along c": 4.02}, "birefringence_at_long_wavelengths": 0.196, "birefringence_at_589_nm": 0.287, "abbe_number": null, "onset_of_direct_absorption_at_1_per_μm_eV": 1.51, "onset_above_band_gap_eV": 0.74, "onset_of_direct_absorption_at_10_per_μm_eV": 1.98, "direct_absorption_at_589_nm_per_μm": 18, "efficiency_of_an_ideal_solar_cell_0.5_μm_thick_by_direct_absorption_percent": 12.3}, "ground_state": {"method": "r²SCAN+rVV10", "program": "dft", "energy_above_hull_meV_per_atom": 62, "magnetic_order": "none"}, "notes_on_the_results": {"notes": ["Every transition is moved up by 0.60 eV, which without the coupling would make the least direct gap 1.71 eV, as in HSE06. The coupling narrows r²SCAN's least direct gap by 0.26 eV, to 0.86 eV, which the shift makes 1.45 eV. It narrows r²SCAN's band gap by 0.26 eV, and the same change turns the 1.03 eV in HSE06 into 0.77 eV.", "Some polarisation reaches 1 per μm at 1.48 eV, and at 1.93 eV all of them do, a spread of 0.45 eV. By axis, it is first reached at 1.48 eV across c and 1.93 eV along c.", "Up to 8 eV, the mean ε₂, smoothed by 0.1 eV, has peaks of 11 at 2.5 eV, 16 at 3.9 eV and 8.5 at 6.2 eV.", "Light of 589 nm lies above the direct gap, so the index there is the real part of a complex one, which we haven't tested and which can change fast with the wavelength. The mean index doesn't rise from 656 nm to 486, where it is 4.13 and 3.81, so it has no Abbe number.", "Sunlight (AM1.5G) offers 56.5 mA/cm² above the band gap of 0.77 eV, of which a film 500 nm thick on a mirror, with no reflection at its front, absorbs 28.5 by direct transitions. With only the radiative loss of a perfect absorber with that gap, a film's efficiency would be 12.3%. With so indirect a gap a real film also absorbs with a phonon's help, as silicon does, and could be far more efficient.", "Without the coupling, by the same functional and shift, absorption would reach 1 per μm at 1.71 eV, which is 0.68 eV above its band gap of 1.03 eV; the spread between polarisations would be 0.30 eV; at 589 nm the absorption would be 13 per μm and the index 4.27; a film's efficiency would be 14.3%.", "The remaining notes are on the crystal's structure and ground state.", "Another structure of this formula, one built by analogy with a form of AgScSe₂, in space group P-3m1, lies 58 meV per atom below the crystal."]}, "run_times": {"this_property": ["r²SCAN single point, 2 runs (4 atoms): 4 s (108 k-points) and 8 s (392 k-points) on 4 vCPUs (Intel Xeon).", "r²SCAN single point with band energies, 4 runs (4 atoms, 242 k-points): from 5 s (bands at 27 k-points) to 13 s (bands at 150 k-points) on 4 vCPUs (Intel Xeon), summing to 31 s.", "HSE06 single point with band energies (4 atoms, 196 k-points, bands at 6 k-points): 11 s on 16 vCPUs (AMD EPYC).", "HSE06 single point (4 atoms, 196 k-points): 17 s on 16 vCPUs (Intel Xeon).", "r²SCAN+SOC single point with band energies (4 atoms, 196 k-points, with a search for the band edges over many further k-points): 3 s on 16 vCPUs (AMD EPYC).", "r²SCAN+SOC single point with independent-particle optics (4 atoms, 392 k-points, 25,088-point k-mesh for the optics, 112 bands): 7.6 min on 16 vCPUs (Intel Xeon).", "r²SCAN single point with independent-particle optics (4 atoms, 392 k-points, 25,088-point k-mesh for the optics, 56 bands): 27 s on 16 vCPUs (AMD EPYC).", "r²SCAN single point with independent-particle optics (4 atoms, 338 k-points, 169-point k-mesh for the optics, 56 bands, k·p interpolation between the k-points): 34 s on 4 vCPUs (Intel Xeon).", "Together these used 2.4 vCPU-hours."]}}